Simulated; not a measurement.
{"formula": "SrPd2In", "space_group": "P6_3/mmc", "property": "relaxed structure and formation energy", "method": {"name": "r²SCAN", "program": "dft", "known_error": "On alloys and other crystals with few anions or none in our tests, it missed measured formation enthalpies by 0.05 eV per atom and volumes by 1.5% on average. Its competing phases and elements may have used any of our builds. Put on one zero, their energies agreed within 0.13 meV per atom in nine of ten, but about one magnetic run in fifty ended in another state."}, "notes": ["A learned potential took the relaxation's first steps, and DFT finished it. No distortion of lower symmetry was looked for, except any that an order of spins or orbitals brings, so the crystal may be unstable against one.", "The hull is built from a list of measured and predicted phases of these elements, in the same method. Most of those were relaxed by a learned potential and then loosely by DFT, which in a few left the potential's cell as it was.", "In our tests the cohesive energies of 22 transition metals missed by 0.4 eV per atom on average, and a compound carries its elements' errors in proportion.", "The states at the Fermi level are averaged over about 0.1 eV.", "The formation energy is relative to fcc Sr (ferromagnetic in r²SCAN, unlike the real metal; the moments lower that metal by about 8 meV per Sr atom), fcc Pd (ferromagnetic in r²SCAN, unlike the real metal; the moments lower that metal by about 10 meV per Pd atom) and tetragonal In."], "values": {"formation_energy_eV_per_atom": -0.695, "energy_above_hull_meV_per_atom": 13, "cohesive_energy_eV_per_atom": 3.79, "band_gap_eV": 0.0, "states_at_fermi_level_per_eV_per_atom": 0.44, "unenhanced_sommerfeld_coefficient_mJ_per_K2_per_mol_of_atoms": 1.03, "density_g_per_cm3": 7.27, "volume_Å3_per_atom": 23.73, "magnetic_order": "none", "dimensions_of_bonding": 3, "is_polar": false, "nearest_neighbours_Å": {"Pd–In": 2.72, "Sr–Pd": 3.11}, "neighbours": {"Sr": "8 Pd (2 at 3.11 and 6 at 3.35 Å) and 6 In at 3.70 Å", "Pd": "3 In at 2.72 Å, 3 Pd at 2.87 Å and 4 Sr (1 at 3.11 and 3 at 3.35 Å)", "In": "6 Pd at 2.72 Å and 6 Sr at 3.70 Å [distorted icosahedron]"}, "lowest_mixture_of_other_formulas": [{"formula": "SrPd3In2", "space_group": "P6mm", "share_of_atoms": 0.6, "formation_energy_eV_per_atom": -0.719, "structure_is_from": "our own calculations"}, {"formula": "Sr2Pd2In", "space_group": "C2/c", "share_of_atoms": 0.25, "formation_energy_eV_per_atom": -0.71, "structure_is_from": "the Materials Project"}, {"formula": "SrPd2", "space_group": "Fd-3m", "share_of_atoms": 0.15, "formation_energy_eV_per_atom": -0.661, "structure_is_from": "the Materials Project"}], "energy_above_that_mixture_meV_per_atom": 13}, "structure": {"cell": {"a": 4.617, "c": 10.283}, "sites": [["Sr", "2c", "1/3", "2/3", 0.25], ["Pd", "4f", "1/3", "2/3", 0.552], ["In", "2a", 0, 0, 0]], "relaxed_in": "r²SCAN", "before_relaxation": {"source": "a calculated one from the Open Quantum Materials Database", "space_group": "P6_3/mmc", "cell": {"a": 4.653, "c": 10.192}, "sites": [["Sr", "2c", "1/3", "2/3", 0.25], ["Pd", "4f", "1/3", "2/3", 0.5558], ["In", "2a", 0, 0, 0]]}}, "notes_on_the_results": {"notes": ["Learned potentials relaxed some other structures of this formula and put them higher, and DFT didn't calculate them. The nearest is in space group Fm-3m, and is estimated to lie about 170 meV per atom higher.", "The relaxed crystal is itself among the listed phases, one from OQMD.", "No lower state came from starting with parallel spins."]}, "run_times": {"relaxation_and_ground_state": ["The learned potential PET-MAD, first guess at the structure, which DFT may not use (8 atoms): 11 s on 4 vCPUs (Intel Xeon).", "r²SCAN single point, 5 runs (8 atoms): from 8 s (256 k-points, light settings) to 23 s (256 k-points, spin-polarised, light settings) on 4 vCPUs (Intel Xeon), summing to 64 s.", "r²SCAN relaxation, 2 runs (8 atoms, 5 steps): 11 s (256 k-points) and 20 s (605 k-points) on 4 vCPUs (Intel Xeon 6975P-C).", "r²SCAN single point with band energies (8 atoms, 324 k-points, bands at 114 k-points): 15 s on 4 vCPUs (Intel Xeon 6975P-C).", "Together these used 8.1 vCPU-minutes."]}}